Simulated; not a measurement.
{"material": "amorphous SiO₂/largely crystalline HfO₂ with an oxide layer of 75% La and 25% Lu", "family": "dipole layers between amorphous silica and largely crystalline hafnia", "design": {"dopant": "Lu", "codopant": "La", "share": 75}, "added_cations_1e14_per_cm2": {"La": 5.44, "Lu": 1.81}, "method": "Learned potentials made this structure. NEP89 quenched the two films, and PET-MAD relaxed them, and then, with every mass set to 25 u, melted the middle of the stack at 5000 K, held it at 3200 K for 4.5 ps, cooled it to 1400 K in 9 ps and then to 100 K, and relaxed it. r²SCAN at 500 eV (PAW, Γ point, dipole correction) then relaxed it for up to 12 steps, towards 0.12 eV/Å. Atoms tagged 0 stayed where the potentials put them, and those tagged 2 moved as one body. The undoped stacks' and crystalline oxides' values were calculated beforehand in the DFT code, with the same PAW files. A threshold shift is the vacuum step of a blank, which is the same stack with a layer of HfO₂, less this stack's.", "check_against_measurements": "This method missed its check: for six elements, differences between mean shifts were 0.32 V off, where 0.25 was allowed and predicting no change gives 0.44. That supports a large change's direction, and not its size. The other quantities are unchecked. No measured shift was compared for Lu.", "limits": "There is no silicon channel, gate metal or fixed charge, and the layer was put at the interface by hand. The potentials have no explicit long-range electrostatics. PET-MAD's energies favour large dipoles more than r²SCAN's do, so it probably exaggerates differences between layers. The slab's free faces can set its gap. The melt's height is fixed by an assumed volume for each oxide, which the added thickness mostly repeats.", "note": "This is one small glass. Its step scatters from glass to glass by 0.6 to 1.2 V, depending on the layer, so only the mean of many is a prediction. A state's shares are as the DFT code divides it among the atoms, and another division would give other shares.", "zero_of_the_shifts": "The blank only adds HfO₂ to HfO₂, which should shift nothing, yet its vacuum step lies 0.26 ± 0.05 V from that of the stack with no layer, for an unknown cause. So the zero of these shifts is unsure by about that much, and those from the blank were mostly more negative than the measured ones.", "threshold_shift_of_all_cells_V": {"mean": -0.518, "standard_error": 0.065, "cells": 128, "mean_from_the_stack_with_no_layer": -0.254}, "r2SCAN": {"vacuum_step_hafnia_less_silica_eV": -1.316, "slab_gap_eV": 3.88, "highest_filled_state_shares": {"Si": 0.03, "O": 0.91, "Hf": 0.0, "La": 0.06, "Lu": 0.0}, "lowest_empty_state_shares": {"Si": 0.0, "O": 0.47, "Hf": 0.53, "La": 0.0, "Lu": 0.0}, "threshold_shift_V": -0.224, "largest_force_left_eV_per_angstrom": 0.098, "dopants": {"La": {"effective_coordination_number": 5.03, "oxygen_bond_angstrom": 2.403, "share_of_its_oxygens_on_Si": 0.52, "share_of_its_oxygens_on_Hf": 0.48}, "Lu": {"effective_coordination_number": 5.43, "oxygen_bond_angstrom": 2.23, "share_of_its_oxygens_on_Si": 0.08, "share_of_its_oxygens_on_Hf": 0.83}}, "Si_O_Si_bridges": 39, "oxygens_on_one_Si": 18, "O_O_bonds": 0}, "structure_from_the_learned_potentials": {"cell_angstrom": [10.5, 10.5, 30.0], "elements": "Si O Si O O O O Si Si Si O Si Si O O O O O Si O O O Si Si O O Si O O Si Si O Si O O O O O Si O O Si O O O O O Si Si O O O O Si Si O O O O O O Si Si O O O O Si O Si O O O Hf Hf O Hf Hf O Hf Hf O O O O O O O O O Hf Hf Hf O O O O O O O Hf Hf Hf Hf O O O O Hf O O O Hf O O Hf O O O O O Hf O O O O O Hf O O O O Hf O Hf Hf Hf Hf O O O O O Hf O La Lu O O O La O O La O O La O La O Lu O La O", "tags": "11111001000011011001110101010110000100111000010100101100000111001011101122211121121121111122211112121112121211111212221211212212111211111211122111111111111111111111", "positions_angstrom": [[6.605, 5.382, 9.747], [0.444, 1.775, 11.993], [4.168, 2.814, 13.785], [8.162, 9.044, 12.108], [7.237, 0.948, 9.809], [4.228, 0.771, 6.157], [3.615, 0.023, 8.511], [0.588, 5.308, 9.843], [8.544, 1.323, 6.273], [1.654, 8.799, 6.777], [7.317, 7.693, 6.254], [6.32, 3.353, 6.309], [1.304, 5.666, 17.362], [7.044, 3.786, 9.782], [10.498, 6.438, 8.698], [8.766, 6.452, 13.059], [9.954, 5.176, 10.973], [3.289, 8.769, 6.608], [4.272, 9.977, 7.126], [0.353, 9.533, 11.829], [2.91, 9.491, 11.983], [4.873, 6.821, 15.721], [1.027, 1.058, 5.988], [6.314, 2.356, 9.365], [3.034, 5.487, 8.174], [4.009, 1.814, 15.053], [7.544, 6.204, 6.897], [4.971, 8.056, 12.279], [8.376, 9.32, 8.137], [9.549, 9.372, 12.781], [8.626, 5.272, 11.941], [3.107, 3.1, 7.283], [0.102, 6.146, 7.118], [7.594, 2.522, 5.724], [7.888, 10.376, 5.857], [1.322, 1.424, 14.482], [9.104, 5.886, 6.59], [1.35, 9.315, 8.319], [0.5, 0.439, 11.075], [9.743, 0.358, 10.06], [8.36, 3.529, 18.007], [2.081, 4.222, 7.818], [1.308, 1.248, 7.594], [0.946, 4.78, 6.811], [2.177, 1.953, 5.21], [3.753, 4.329, 14.29], [8.712, 1.345, 7.917], [9.474, 6.986, 14.425], [7.343, 9.203, 6.857], [6.665, 4.953, 6.316], [9.402, 0.311, 13.528], [1.139, 9.95, 5.73], [6.178, 0.104, 13.533], [3.425, 6.034, 9.694], [8.544, 0.18, 9.041], [5.803, 9.532, 7.249], [6.145, 2.661, 7.787], [0.892, 7.412, 6.469], [7.179, 6.339, 8.475], [5.778, 7.946, 18.415], [1.06, 3.907, 9.085], [1.431, 2.344, 13.162], [2.012, 0.276, 8.705], [4.918, 3.121, 5.472], [4.998, 2.062, 10.174], [10.025, 1.533, 5.628], [1.837, 0.711, 10.215], [3.409, 7.978, 11.87], [4.972, 5.487, 9.876], [3.613, 2.255, 5.983], [3.463, 7.563, 10.24], [7.373, 5.892, 11.077], [2.047, 9.666, 22.941], [9.053, 7.995, 24.071], [0.314, 5.558, 22.463], [0.2, 6.259, 20.497], [8.989, 2.659, 21.887], [0.708, 9.14, 17.823], [9.063, 4.569, 22.969], [4.502, 8.395, 16.985], [5.378, 7.98, 20.399], [7.304, 6.75, 24.199], [6.252, 3.939, 15.886], [7.169, 1.095, 21.604], [5.551, 1.603, 23.646], [9.285, 9.087, 19.115], [0.199, 6.044, 14.785], [2.431, 5.651, 16.154], [1.171, 8.888, 19.996], [1.397, 9.879, 16.071], [3.794, 0.267, 23.478], [7.295, 0.267, 23.49], [5.551, 8.003, 24.065], [3.903, 6.336, 20.519], [3.774, 3.752, 21.378], [2.049, 5.611, 10.531], [1.857, 0.285, 18.429], [3.806, 9.189, 24.781], [2.098, 5.179, 18.768], [9.054, 1.599, 23.661], [8.89, 7.319, 20.106], [2.5, 1.117, 16.411], [7.969, 0.068, 19.811], [3.814, 5.562, 22.461], [4.951, 4.991, 18.167], [2.053, 1.603, 23.643], [7.246, 8.809, 20.605], [2.042, 7.096, 22.265], [3.688, 3.648, 19.123], [3.738, 1.167, 21.648], [7.085, 0.156, 18.148], [7.342, 3.68, 21.335], [2.043, 2.707, 21.951], [5.564, 4.575, 22.958], [2.922, 7.954, 18.153], [0.293, 0.265, 23.488], [5.544, 7.095, 22.259], [3.803, 6.748, 24.202], [1.123, 3.896, 13.424], [0.299, 9.185, 24.79], [0.419, 1.786, 16.792], [2.005, 5.534, 14.097], [7.293, 9.188, 24.79], [4.065, 10.361, 16.791], [2.063, 4.573, 22.96], [0.304, 6.744, 24.208], [9.156, 1.692, 20.094], [7.319, 5.559, 22.461], [0.251, 3.583, 21.403], [3.851, 9.193, 20.466], [8.407, 3.919, 12.762], [5.552, 9.668, 22.929], [2.308, 0.044, 20.353], [8.271, 6.521, 18.417], [4.619, 4.934, 16.191], [10.072, 0.554, 15.457], [5.547, 2.67, 21.785], [2.05, 7.998, 24.07], [5.556, 2.654, 13.05], [8.39, 1.799, 15.308], [0.754, 0.899, 21.59], [9.056, 7.092, 22.263], [9.047, 9.662, 22.944], [2.1, 7.108, 19.878], [7.175, 6.146, 20.571], [6.588, 8.25, 13.713], [6.925, 4.58, 19.038], [2.623, 6.917, 12.861], [8.295, 6.988, 15.521], [0.635, 7.095, 17.815], [8.613, 4.136, 15.855], [3.016, 2.274, 12.691], [10.004, 8.46, 14.052], [7.7, 1.74, 12.724], [3.254, 2.852, 17.378], [0.164, 4.599, 17.068], [0.124, 2.94, 18.716], [5.476, 2.865, 19.71], [4.575, 0.422, 11.718], [2.242, 2.329, 19.919], [7.807, 8.332, 17.266], [9.478, 9.587, 16.681], [6.133, 0.975, 16.04], [6.29, 9.106, 15.955]]}, "structure_after_r2SCAN": {"cell_angstrom": [10.5, 10.5, 30.0], "elements": "Si O Si O O O O Si Si Si O Si Si O O O O O Si O O O Si Si O O Si O O Si Si O Si O O O O O Si O O Si O O O O O Si Si O O O O Si Si O O O O O O Si Si O O O O Si O Si O O O Hf Hf O Hf Hf O Hf Hf O O O O O O O O O Hf Hf Hf O O O O O O O Hf Hf Hf Hf O O O O Hf O O O Hf O O Hf O O O O O Hf O O O O O Hf O O O O Hf O Hf Hf Hf Hf O O O O O Hf O La Lu O O O La O O La O O La O La O Lu O La O", "tags": "11111001000011011001110101010110000100111000010100101100000111001011101122211121121121111122211112121112121211111212221211212212111211111211122111111111111111111111", "positions_angstrom": [[6.638, 5.378, 9.754], [0.508, 1.994, 11.943], [4.277, 3.04, 13.721], [8.29, 9.326, 12.157], [7.223, 0.951, 9.795], [4.228, 0.771, 6.157], [3.615, 0.023, 8.511], [0.621, 5.36, 9.857], [8.544, 1.323, 6.273], [1.654, 8.799, 6.777], [7.317, 7.693, 6.254], [6.32, 3.353, 6.309], [1.403, 5.999, 17.275], [7.122, 3.788, 9.773], [10.498, 6.438, 8.698], [8.806, 6.716, 12.982], [9.986, 5.268, 10.99], [3.289, 8.769, 6.608], [4.272, 9.977, 7.126], [0.474, 9.774, 11.853], [2.998, 9.615, 11.713], [4.951, 7.063, 15.7], [1.027, 1.058, 5.988], [6.347, 2.38, 9.359], [3.034, 5.487, 8.174], [4.125, 2.064, 15.01], [7.544, 6.204, 6.897], [5.132, 8.383, 12.128], [8.376, 9.32, 8.137], [9.694, 9.608, 12.825], [8.682, 5.438, 11.968], [3.107, 3.1, 7.283], [0.102, 6.146, 7.118], [7.594, 2.522, 5.724], [7.888, 10.376, 5.857], [1.384, 1.843, 14.483], [9.104, 5.886, 6.59], [1.35, 9.315, 8.319], [0.526, 0.645, 11.034], [9.74, 0.455, 10.06], [8.455, 3.903, 18.007], [2.081, 4.222, 7.818], [1.308, 1.248, 7.594], [0.946, 4.78, 6.811], [2.177, 1.953, 5.21], [3.854, 4.55, 14.231], [8.712, 1.345, 7.917], [9.588, 7.186, 14.34], [7.343, 9.203, 6.857], [6.665, 4.953, 6.316], [9.554, 0.531, 13.593], [1.139, 9.95, 5.73], [6.324, 0.33, 13.584], [3.478, 6.036, 9.67], [8.544, 0.18, 9.041], [5.803, 9.532, 7.249], [6.145, 2.661, 7.787], [0.892, 7.412, 6.469], [7.179, 6.339, 8.475], [5.924, 8.25, 18.393], [1.085, 3.947, 9.115], [1.532, 2.609, 13.067], [2.012, 0.276, 8.705], [4.918, 3.121, 5.472], [5.016, 2.144, 10.158], [10.025, 1.533, 5.628], [1.835, 0.883, 10.147], [3.584, 8.136, 11.706], [5.002, 5.424, 9.874], [3.613, 2.255, 5.983], [3.632, 7.578, 10.134], [7.388, 5.919, 11.084], [2.146, 10.003, 22.919], [9.152, 8.332, 24.05], [0.413, 5.895, 22.441], [0.312, 6.607, 20.47], [9.075, 2.99, 21.865], [0.869, 9.472, 17.778], [9.162, 4.906, 22.947], [4.646, 8.654, 16.954], [5.514, 8.29, 20.366], [7.403, 7.087, 24.178], [6.329, 4.212, 15.865], [7.275, 1.44, 21.589], [5.651, 1.94, 23.624], [9.412, 9.433, 19.114], [0.273, 6.174, 14.628], [2.511, 5.936, 16.06], [1.304, 9.22, 19.951], [1.537, 10.233, 16.022], [3.894, 0.604, 23.457], [7.395, 0.604, 23.468], [5.65, 8.34, 24.043], [4.01, 6.632, 20.489], [3.868, 4.078, 21.375], [2.086, 5.708, 10.522], [2.097, 0.571, 18.385], [3.905, 9.526, 24.76], [2.18, 5.52, 18.7], [9.153, 1.936, 23.64], [9.002, 7.682, 20.099], [2.657, 1.431, 16.41], [8.089, 0.399, 19.782], [3.913, 5.898, 22.44], [5.058, 5.343, 18.149], [2.152, 1.94, 23.622], [7.35, 9.165, 20.608], [2.142, 7.433, 22.243], [3.793, 4.013, 19.103], [3.835, 1.494, 21.624], [7.215, 0.459, 18.118], [7.438, 4.026, 21.306], [2.136, 3.034, 21.918], [5.663, 4.912, 22.937], [3.056, 8.244, 18.128], [0.392, 0.602, 23.467], [5.643, 7.432, 22.237], [3.903, 7.085, 24.18], [1.294, 4.189, 13.179], [0.398, 9.522, 24.768], [0.587, 2.092, 16.874], [2.138, 5.765, 13.99], [7.392, 9.525, 24.768], [4.208, 10.626, 16.746], [2.162, 4.91, 22.938], [0.403, 7.081, 24.186], [9.257, 2.035, 20.08], [7.418, 5.896, 22.439], [0.345, 3.92, 21.388], [3.975, 9.5, 20.45], [8.503, 4.154, 12.907], [5.652, 10.005, 22.908], [2.439, 0.369, 20.32], [8.41, 6.86, 18.424], [4.68, 5.158, 16.182], [10.206, 0.928, 15.49], [5.641, 3.008, 21.768], [2.149, 8.335, 24.048], [5.674, 2.878, 13.002], [8.51, 2.118, 15.286], [0.862, 1.225, 21.567], [9.156, 7.429, 22.242], [9.146, 9.999, 22.922], [2.23, 7.435, 19.843], [7.261, 6.51, 20.557], [6.684, 8.471, 13.696], [7.018, 4.922, 19.034], [2.859, 7.111, 12.772], [8.442, 7.239, 15.476], [0.755, 7.449, 17.677], [8.68, 4.45, 15.793], [3.127, 2.449, 12.648], [10.186, 8.635, 14.022], [7.826, 1.944, 12.74], [3.458, 3.251, 17.31], [0.248, 4.942, 17.007], [0.192, 3.366, 18.719], [5.561, 3.212, 19.703], [4.673, 0.544, 11.72], [2.343, 2.676, 19.876], [7.975, 8.626, 17.228], [9.626, 9.912, 16.659], [6.252, 1.219, 15.976], [6.425, 9.329, 15.932]]}, "run_times": ["melt and quench of 2 cells with the learned potential PET-MAD, 64 runs (164 atoms): 2,238 to 6,788 s each on 4 vCPUs (AMD EPYC, Intel Xeon).", "r²SCAN relaxation, 128 runs (164 atoms): 142 to 1,430 s each on 16 vCPUs (AMD EPYC, Intel Xeon).", "HSE06 single point, 4 runs (164 atoms): 454 to 847 s each on 16 vCPUs (AMD EPYC, Intel Xeon)."]}